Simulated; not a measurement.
{"material": "amorphous SiO₂/largely crystalline HfO₂ with an oxide layer of 50% Al and 50% Hg", "family": "dipole layers between amorphous silica and largely crystalline hafnia", "design": {"dopant": "Hg", "codopant": "Al", "share": 50}, "added_cations_1e14_per_cm2": {"Al": 3.63, "Hg": 3.63}, "method": "Learned potentials made this structure. NEP89 quenched the two films, and PET-MAD relaxed them, and then, with every mass set to 25 u, melted the middle of the stack at 5000 K, held it at 3200 K for 4.5 ps, cooled it to 1400 K in 9 ps and then to 100 K, and relaxed it. r²SCAN at 500 eV (PAW, Γ point, dipole correction) then relaxed it for up to 12 steps, towards 0.12 eV/Å. Atoms tagged 0 stayed where the potentials put them, and those tagged 2 moved as one body. The undoped stacks' and crystalline oxides' values were calculated beforehand in the DFT code, with the same PAW files. A threshold shift is the vacuum step of a blank, which is the same stack with a layer of HfO₂, less this stack's.", "check_against_measurements": "This method missed its check: for six elements, differences between mean shifts were 0.32 V off, where 0.25 was allowed and predicting no change gives 0.44. That supports a large change's direction, and not its size. The other quantities are unchecked. Measured with Al alone, in other stacks: +40 mV for each 10¹⁴/cm² (Suarez-Segovia et al., IEEE Electron Device Letters), and +0.12 V for 0.56 nm of its oxide (Zheng et al., IEEE Transactions on Electron Devices, 2022). No measured shift was compared for Hg.", "limits": "There is no silicon channel, gate metal or fixed charge, and the layer was put at the interface by hand. The potentials have no explicit long-range electrostatics. PET-MAD's energies favour large dipoles more than r²SCAN's do, so it probably exaggerates differences between layers. The slab's free faces can set its gap. The melt's height is fixed by an assumed volume for each oxide, which the added thickness mostly repeats.", "note": "This is one small glass. Its step scatters from glass to glass by 0.6 to 1.2 V, depending on the layer, so only the mean of many is a prediction. A state's shares are as the DFT code divides it among the atoms, and another division would give other shares.", "zero_of_the_shifts": "The blank only adds HfO₂ to HfO₂, which should shift nothing, yet its vacuum step lies 0.26 ± 0.05 V from that of the stack with no layer, for an unknown cause. So the zero of these shifts is unsure by about that much, and those from the blank were mostly more negative than the measured ones.", "threshold_shift_of_all_cells_V": {"mean": -0.323, "standard_error": 0.075, "cells": 103, "mean_from_the_stack_with_no_layer": -0.052}, "r2SCAN": {"vacuum_step_hafnia_less_silica_eV": -1.088, "slab_gap_eV": 1.921, "highest_filled_state_shares": {"O": 0.96, "Si": 0.0, "Hf": 0.04, "Al": 0.0, "Hg": 0.0}, "lowest_empty_state_shares": {"O": 0.51, "Si": 0.02, "Hf": 0.04, "Al": 0.01, "Hg": 0.43}, "threshold_shift_V": 0.072, "largest_force_left_eV_per_angstrom": 0.042, "dopants": {"Al": {"effective_coordination_number": 3.94, "oxygen_bond_angstrom": 1.758, "share_of_its_oxygens_on_Si": 0.6, "share_of_its_oxygens_on_Hf": 0.4}, "Hg": {"effective_coordination_number": 2.73, "oxygen_bond_angstrom": 2.126, "share_of_its_oxygens_on_Si": 0.5, "share_of_its_oxygens_on_Hf": 0.5}}, "Si_O_Si_bridges": 41, "oxygens_on_one_Si": 14, "O_O_bonds": 0}, "structure_from_the_learned_potentials": {"cell_angstrom": [10.5, 10.5, 29.0], "elements": "O Si O O O Si Si Si Si O O Si O O O O Si O O O O O O Si O Si O O O O O Si O O O O Si O O Si O O Si O Si Si O O O Si Si Si Si O Si Si O Si O O O Si Si O O O O O O O O O O Hf O O O Hf Hf Hf O O O Hf O O O O Hf Hf Hf Hf O Hf Hf O O O O O Hf Hf O O O Hf Hf Hf O O O O O O O Hf O O O O O O O Hf O O Hf Hf Hf O O Hf O O O O Hf O O O O O O Hf Al Hg O O O O O O Hg Al Al O O O Al O Hg Hg", "tags": "100111011111110000011000110101110111101010111000010100011101000001110001222211122121211111112122112221212221222211121112211212122111221122112212111111111111111111", "positions_angstrom": [[5.217, 10.121, 12.261], [4.524, 10.298, 5.92], [1.972, 4.996, 6.466], [3.738, 0.178, 9.982], [1.64, 5.166, 10.494], [3.848, 3.264, 12.487], [3.104, 3.962, 7.036], [10.339, 6.516, 15.455], [5.452, 7.222, 10.19], [0.958, 8.559, 10.341], [7.917, 4.026, 13.41], [1.103, 9.351, 11.758], [3.743, 1.7, 12.147], [7.526, 4.182, 10.866], [4.598, 0.019, 7.558], [3.506, 0.895, 5.256], [0.924, 6.164, 6.931], [7.426, 4.479, 6.313], [9.435, 8.549, 8.63], [10.001, 4.266, 11.882], [8.076, 9.898, 12.301], [1.912, 10.171, 6.861], [0.801, 6.593, 8.5], [9.848, 1.529, 6.264], [9.195, 7.084, 14.421], [6.336, 4.226, 13.772], [3.828, 8.836, 5.696], [3.499, 3.533, 14.114], [4.62, 3.964, 6.369], [1.84, 3.259, 12.301], [4.016, 6.496, 10.023], [10.443, 7.579, 9.488], [3.237, 8.404, 8.214], [8.703, 1.97, 11.884], [6.239, 8.352, 14.096], [1.386, 5.786, 13.023], [3.891, 0.218, 11.611], [7.57, 10.186, 7.513], [6.07, 3.461, 15.187], [2.565, 8.672, 6.74], [0.043, 0.101, 11.752], [9.697, 3.078, 6.67], [8.542, 3.582, 11.962], [5.959, 5.808, 13.992], [5.3, 7.183, 13.348], [2.15, 1.126, 6.139], [9.974, 0.565, 7.577], [9.91, 5.659, 6.547], [6.497, 2.114, 6.9], [3.198, 5.102, 10.01], [7.138, 0.727, 6.329], [8.965, 0.42, 11.436], [8.919, 4.444, 7.019], [8.658, 4.427, 8.637], [4.135, 9.626, 8.842], [7.281, 4.863, 9.425], [5.339, 8.701, 9.532], [1.075, 4.67, 11.931], [6.092, 4.233, 8.515], [2.567, 9.926, 12.075], [2.488, 2.455, 7.035], [8.942, 10.105, 8.395], [6.124, 3.7, 6.972], [1.508, 7.546, 6.257], [8.492, 1.073, 5.484], [6.735, 6.394, 9.609], [8.69, 0.272, 9.854], [9.504, 6.703, 10.455], [3.309, 4.565, 8.501], [6.03, 0.002, 5.384], [0.724, 1.404, 5.407], [3.867, 4.196, 11.149], [3.548, 2.628, 21.926], [5.298, 3.744, 22.207], [0.051, 5.154, 21.725], [5.292, 5.115, 23.676], [5.461, 1.624, 16.671], [5.347, 7.742, 18.539], [7.386, 5.394, 19.59], [7.051, 1.161, 23.316], [7.049, 10.404, 21.734], [8.984, 6.566, 19.79], [1.797, 10.365, 23.688], [4.329, 10.372, 17.348], [7.046, 7.878, 21.917], [4.82, 0.869, 19.032], [2.042, 5.534, 17.656], [0.687, 7.454, 18.974], [2.195, 7.653, 17.538], [5.687, 2.678, 18.565], [0.175, 5.392, 19.619], [1.151, 0.736, 16.888], [3.536, 5.155, 21.725], [6.8, 10.338, 19.617], [8.802, 3.743, 22.21], [8.795, 5.118, 23.677], [1.829, 2.858, 16.508], [7.18, 4.043, 18.138], [8.804, 10.365, 23.686], [5.299, 10.366, 23.69], [5.296, 8.996, 22.217], [3.583, 5.038, 19.37], [3.545, 10.404, 21.733], [3.392, 7.075, 19.048], [0.051, 2.628, 21.928], [3.542, 6.406, 23.31], [1.799, 3.745, 22.213], [8.979, 2.704, 18.288], [0.05, 10.406, 21.729], [0.044, 7.88, 21.92], [5.302, 2.308, 23.736], [1.791, 7.558, 23.74], [5.4, 8.914, 20.102], [5.084, 3.682, 20.119], [7.425, 1.662, 19.173], [3.55, 1.159, 23.316], [4.154, 8.283, 16.947], [8.352, 2.092, 16.491], [0.216, 4.965, 15.376], [1.801, 2.308, 23.744], [5.296, 7.556, 23.738], [1.836, 4.279, 20.06], [0.362, 0.712, 15.051], [7.043, 6.408, 23.306], [7.045, 0.511, 14.596], [7.041, 5.154, 21.721], [3.798, 2.832, 15.908], [8.796, 8.996, 22.213], [0.05, 1.157, 23.317], [8.934, 3.985, 20.087], [3.196, 0.882, 16.001], [9.345, 8.118, 18.421], [7.052, 2.629, 21.923], [8.792, 7.558, 23.737], [5.495, 6.016, 19.536], [10.131, 9.576, 17.127], [1.794, 8.996, 22.214], [3.544, 7.879, 21.926], [10.221, 4.319, 17.983], [0.064, 1.568, 18.277], [1.795, 5.116, 23.687], [8.8, 2.309, 23.743], [8.499, 9.308, 19.813], [0.044, 6.41, 23.31], [6.61, 9.92, 13.234], [1.016, 1.96, 13.635], [6.268, 9.576, 17.75], [2.316, 9.782, 17.814], [4.191, 3.849, 17.681], [0.897, 8.378, 13.01], [5.511, 3.44, 12.674], [3.747, 7.323, 13.672], [7.28, 7.445, 15.839], [1.016, 4.366, 16.792], [2.015, 7.233, 13.734], [7.28, 7.114, 17.994], [5.724, 7.295, 11.8], [9.609, 6.873, 16.843], [6.877, 1.953, 15.62], [1.352, 7.312, 15.466], [8.778, 10.219, 15.653], [9.268, 7.016, 12.398]]}, "structure_after_r2SCAN": {"cell_angstrom": [10.5, 10.5, 29.0], "elements": "O Si O O O Si Si Si Si O O Si O O O O Si O O O O O O Si O Si O O O O O Si O O O O Si O O Si O O Si O Si Si O O O Si Si Si Si O Si Si O Si O O O Si Si O O O O O O O O O O Hf O O O Hf Hf Hf O O O Hf O O O O Hf Hf Hf Hf O Hf Hf O O O O O Hf Hf O O O Hf Hf Hf O O O O O O O Hf O O O O O O O Hf O O Hf Hf Hf O O Hf O O O O Hf O O O O O O Hf Al Hg O O O O O O Hg Al Al O O O Al O Hg Hg", "tags": "100111011111110000011000110101110111101010111000010100011101000001110001222211122121211111112122112221212221222211121112211212122111221122112212111111111111111111", "positions_angstrom": [[5.221, 10.105, 12.268], [4.524, 10.298, 5.92], [1.972, 4.996, 6.466], [3.754, 0.183, 9.983], [1.59, 5.094, 10.486], [3.752, 3.161, 12.501], [3.104, 3.962, 7.036], [10.236, 6.369, 15.412], [5.412, 7.183, 10.207], [0.927, 8.482, 10.367], [7.833, 3.924, 13.395], [1.093, 9.273, 11.775], [3.598, 1.589, 12.209], [7.489, 4.099, 10.849], [4.598, 0.019, 7.558], [3.506, 0.895, 5.256], [0.924, 6.164, 6.931], [7.426, 4.479, 6.313], [9.435, 8.549, 8.63], [9.931, 4.229, 11.872], [8.079, 9.817, 12.294], [1.912, 10.171, 6.861], [0.801, 6.593, 8.5], [9.848, 1.529, 6.264], [9.107, 6.951, 14.37], [6.252, 4.099, 13.762], [3.828, 8.836, 5.696], [3.412, 3.436, 14.124], [4.62, 3.964, 6.369], [1.745, 3.184, 12.31], [3.978, 6.438, 10.078], [10.414, 7.553, 9.48], [3.237, 8.404, 8.214], [8.697, 1.899, 11.907], [6.211, 8.235, 14.097], [1.324, 5.719, 13.008], [3.873, 0.146, 11.616], [7.57, 10.186, 7.513], [5.995, 3.334, 15.176], [2.565, 8.672, 6.74], [0.054, 0.042, 11.76], [9.697, 3.078, 6.67], [8.493, 3.506, 11.959], [5.868, 5.684, 13.964], [5.242, 7.089, 13.354], [2.15, 1.126, 6.139], [9.974, 0.565, 7.577], [9.91, 5.659, 6.547], [6.497, 2.114, 6.9], [3.158, 5.045, 10.026], [7.138, 0.727, 6.329], [8.973, 0.354, 11.448], [8.919, 4.444, 7.019], [8.658, 4.427, 8.637], [4.135, 9.626, 8.842], [7.279, 4.843, 9.433], [5.308, 8.664, 9.548], [1.011, 4.6, 11.922], [6.092, 4.233, 8.515], [2.604, 9.744, 12.024], [2.488, 2.455, 7.035], [8.942, 10.105, 8.395], [6.124, 3.7, 6.972], [1.508, 7.546, 6.257], [8.492, 1.073, 5.484], [6.711, 6.362, 9.649], [8.699, 0.25, 9.862], [9.452, 6.667, 10.416], [3.309, 4.565, 8.501], [6.03, 0.002, 5.384], [0.724, 1.404, 5.407], [3.787, 4.089, 11.153], [3.435, 2.414, 21.919], [5.185, 3.531, 22.201], [-0.062, 4.941, 21.719], [5.178, 4.902, 23.67], [5.378, 1.456, 16.64], [5.235, 7.554, 18.536], [7.261, 5.202, 19.589], [6.938, 0.948, 23.31], [6.936, 10.191, 21.728], [8.859, 6.381, 19.772], [1.684, 10.152, 23.682], [4.237, 10.187, 17.325], [6.932, 7.665, 21.911], [4.729, 0.676, 19.001], [2.011, 5.364, 17.553], [0.572, 7.232, 18.928], [2.107, 7.464, 17.518], [5.598, 2.482, 18.557], [0.041, 5.195, 19.641], [1.072, 0.575, 16.875], [3.423, 4.942, 21.719], [6.71, 10.142, 19.614], [8.688, 3.53, 22.204], [8.682, 4.904, 23.671], [1.741, 2.7, 16.503], [7.075, 3.86, 18.137], [8.69, 10.152, 23.68], [5.185, 10.152, 23.684], [5.182, 8.782, 22.211], [3.484, 4.847, 19.35], [3.432, 10.19, 21.727], [3.283, 6.889, 19.039], [-0.063, 2.415, 21.921], [3.428, 6.193, 23.304], [1.686, 3.532, 22.207], [8.891, 2.53, 18.281], [-0.063, 10.192, 21.723], [-0.069, 7.666, 21.914], [5.189, 2.095, 23.73], [1.678, 7.345, 23.734], [5.298, 8.722, 20.094], [4.982, 3.483, 20.105], [7.34, 1.465, 19.156], [3.436, 0.945, 23.31], [4.056, 8.092, 16.926], [8.264, 1.959, 16.485], [0.108, 4.813, 15.35], [1.688, 2.094, 23.737], [5.183, 7.342, 23.732], [1.728, 4.118, 20.032], [0.259, 0.614, 15.046], [6.93, 6.195, 23.3], [7.013, 0.379, 14.597], [6.928, 4.941, 21.715], [3.709, 2.68, 15.904], [8.683, 8.783, 22.207], [-0.063, 0.943, 23.311], [8.835, 3.796, 20.076], [3.107, 0.726, 15.99], [9.24, 7.917, 18.4], [6.939, 2.416, 21.916], [8.678, 7.344, 23.731], [5.379, 5.833, 19.544], [10.047, 9.403, 17.111], [1.681, 8.783, 22.207], [3.431, 7.665, 21.92], [10.137, 4.156, 17.965], [-0.024, 1.398, 18.255], [1.682, 4.903, 23.681], [8.686, 2.095, 23.737], [8.396, 9.107, 19.794], [-0.069, 6.196, 23.304], [6.606, 9.805, 13.22], [0.922, 1.912, 13.677], [6.178, 9.376, 17.746], [2.231, 9.604, 17.786], [4.106, 3.657, 17.677], [0.856, 8.326, 13.04], [5.422, 3.307, 12.668], [3.692, 7.235, 13.697], [7.169, 7.262, 15.836], [0.921, 4.214, 16.762], [1.953, 7.151, 13.744], [7.158, 6.904, 17.975], [5.674, 7.261, 11.817], [9.468, 6.715, 16.788], [6.796, 1.825, 15.611], [1.242, 7.168, 15.45], [8.696, 10.09, 15.679], [9.217, 6.943, 12.362]]}, "run_times": ["melt and quench of 2 cells with the learned potential PET-MAD, 64 runs (162 atoms): 2,296 to 6,358 s each on 4 vCPUs (AMD EPYC, Intel Xeon).", "r²SCAN relaxation, 126 runs (162 atoms): 115 to 1,462 s each on 16 vCPUs (AMD EPYC, Intel Xeon).", "HSE06 single point, 4 runs (162 atoms): 617 to 666 s each on 16 vCPUs (AMD EPYC)."]}